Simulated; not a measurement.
{"formula": "TiRuTe", "space_group": "F-43m", "property": "refractive index and optical absorption", "method": {"name": "r²SCAN by independent particles, moved to HSE06's gap, without excitons, local fields, phonons or spin–orbit coupling", "program": "dft", "known_error": "In our tests on 54 crystals with direct gaps over 1.2 eV, it missed the refractive index measured below the gap by 3% on average, while Abbe numbers were about a quarter too high, and absorption near the edge was often only half the measured."}, "notes": ["The onsets share the error of HSE06's gap. In our tests on 13 compounds of Ru, Rh or Os without moments, to which it gave under 2.3 eV, HSE06's gap was always wider than the measured one, by 0.35 eV on average."], "caution": "Some of these results are doubtful; see the notes after them.", "structure": {"cell": {"a": 6.103}, "sites": [["Ti", "4a", 0, 0, 0], ["Ru", "4c", 0.25, 0.25, 0.25], ["Te", "4b", 0.5, 0.5, 0.5]], "relaxed_in": "r²SCAN", "starting_structure": "a calculated one from the Open Quantum Materials Database"}, "values": {"refractive_index_at_long_wavelengths": 4.03, "electronic_permittivity": 16.3, "refractive_index_at_589_nm": 5.5, "abbe_number": null, "onset_of_direct_absorption_at_1_per_μm_eV": 2.04, "onset_above_band_gap_eV": 0.36, "onset_of_direct_absorption_at_10_per_μm_eV": 2.2, "direct_absorption_at_589_nm_per_μm": 1.6, "efficiency_of_an_ideal_solar_cell_0.5_μm_thick_by_direct_absorption_percent": 17.5}, "ground_state": {"method": "r²SCAN", "program": "dft", "energy_above_hull_meV_per_atom": 40, "magnetic_order": "none"}, "notes_on_the_results": {"notes": ["Every transition is moved up by 0.30 eV, which makes the least direct gap 1.96 eV, as in HSE06. The band gap in HSE06 is 1.67 eV, and without phonons nothing is absorbed between the two.", "The transition across r²SCAN's least direct gap, at Γ, is allowed: its Kane energy 2|p|²/m is 1.12 eV, as a mean over polarisations. That is summed over the 3 transitions within about 0.03 eV of the lowest.", "Up to 9 eV, the mean ε₂, smoothed, has 5 peaks, of which the lowest in energy and the most prominent are 34 at 2.8 eV, 35 at 4.0 eV, 7.9 at 5.9 eV and 15 at 6.9 eV.", "Light of 589 nm lies above the direct gap, so the index there is the real part of a complex one, which we haven't tested and which can change fast with the wavelength. The index rises by 1.0494 from 656 to 486 nm, for an Abbe number of 4.3, which doesn't count, since the crystal absorbs at or near those wavelengths.", "Sunlight (AM1.5G) offers 23.4 mA/cm² above the band gap of 1.67 eV, of which a film 500 nm thick on a mirror, with no reflection at its front, absorbs 14.0 by direct transitions. With only the radiative loss of a perfect absorber with that gap, a film's efficiency would be 17.5%.", "The remaining notes are on the crystal's structure and ground state.", "Without spin–orbit coupling, a narrow gap in r²SCAN of a compound of Sb, Te, Hg or Tl can be too wide as well as too narrow."]}, "run_times": {"this_property": ["HSE06 single point with band energies (3 atoms, 7×7×7 k-mesh, bands at 4 k-points): 14 s on 16 vCPUs (AMD EPYC).", "r²SCAN single point with independent-particle optics, 2 runs (3 atoms, 7×7×7 k-mesh): 5 s (1 k-point for the optics, 16 empty bands) and 11 s (22 empty bands) on 4 vCPUs (AMD EPYC).", "Together these used 4.8 vCPU-minutes."]}}